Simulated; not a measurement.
{"fragment": "Mo(N(CH3)2)3(NH3)", "formula": "MoC6H21N4", "face": "β-Mo₂N(001)", "about": "Part of a network of reactions for the thermal atomic layer deposition of Mo2N on itself. The slab was cut from the crystal at rev-vdW-DF2's lattice (a = 4.244, c = 7.987 Å), and is 10.3 Å thick, with its lowest 67% of atoms held and Mo and N outermost. In rev-vdW-DF2 it had the lowest surface energy of 12 endings with the film's own formula, of 8 low-index faces that aren't polar, each in its smallest cell. In rev-vdW-DF2's tests of this slab with Cl, CO and an adatom, a finer k-mesh than the energies' moved an energy of adsorption by up to 0.03 eV (1.3%), a wider cell (where the site was the same) by 0.01 eV (0.4%), and more held layers by 0.01 eV (0.6%), where the percentages are of those energies' mean size. In rev-vdW-DF2 3.5% of the bulk crystal's phonon modes are imaginary, down to 125i cm⁻¹, so it may distort, though this slab didn't. By that functional's static energies this ending would take up more N wherever the film is stable, so a lone fragment here binds to a face that would probably be partly covered. Vibrations are taken on a rigid slab, so by the reduced mass the stretch of a bond to one of its N, other than H's, can be a quarter or more too low. The film is taken to be this form of the crystal, though it may grow in another, or be amorphous.", "method": "Plane-wave PAW DFT. rev-vdW-DF2 made the structures and vibrations, from starts that learned potentials proposed, and r²SCAN+rVV10, optB88-vdW and RPBE are single points on those structures. optB88-vdW is close kin to rev-vdW-DF2, so their agreement shows little, and RPBE has no dispersion, so it binds large fragments too weakly. A star marks what is adsorbed. Each fragment is alone in its cell on a clean face, where a film that grows is crowded and rough. Energies are electronic, with no zero-point energy unless they say so. The slab is Mo108N54, with its lowest 108 atoms held, in a cell of 1.62 nm² by 27.5 Å, with a dipole correction. Its k-mesh is 2×2 shifted for structures and 2×2 shifted for energies, which are extrapolated from a Gaussian smearing of 0.2 eV. Each energy had a search for lower electronic states. rev-vdW-DF2's also tested for a magnet, and the other methods have spin only where it found one. Free molecules and solids were relaxed in rev-vdW-DF2 too, in cells and meshes of their own, and each method has one cutoff for them and the slab. Atoms count as bonded within 1.22 times the sum of their covalent radii plus 0.1 Å, and hollows of different stacking aren't told apart. Wavenumbers are with the slab held still, so by the reduced mass the stretch of a bond to one of its atoms is too low, by up to about half where that atom is much the lighter.", "search": "The learned potential PET-MAD relaxed 112 starts, which were made by docking it at random sites. It then tried 96 changes to the lowest. Another learned potential relaxed 144 more starts. DFT relaxed 4 of the proposed structures.", "known_errors": ["Against 9 binding energies of H, O and small molecules on Ru, Rh and Ir, derived from measurements, the mean absolute error was 0.33 eV (29% of the mean size) in rev-vdW-DF2, 0.49 (43%) in r²SCAN+rVV10, 0.33 (29%) in optB88-vdW and 0.29 (25%) in RPBE. In rev-vdW-DF2, all of them were too strong. RPBE's error is mostly that of NH₃ and two alkanes, which it binds too weakly or not at all. In rev-vdW-DF2, 7 differences between them of over 0.2 eV (0.61 on average) were 25% off, and 100% had the right sign. So rev-vdW-DF2 missed our pass mark (0.2 eV and 25%, with differences under 50% off and 85% right in sign). Trends between faces are barely tested. No measured case had a halogen, a precursor or a large ligand, or was on Mo or a compound.", "In all 26 whole reactions that were checked against tabulated enthalpies (of metal halides, carbonyls and RuO₄), all four methods put the way from the gaseous precursor to the film too far uphill, by a mean 1.6 to 1.9 eV a molecule (47% to 57% of the mean size). Their spread doesn't show this error, and how it's shared among the steps is unknown.", "A random 75 early fragments were searched again, about three times as hard and from another seed. In rev-vdW-DF2 that found a state over 0.1 eV lower (3% of a mean formation energy) in 6 of them, by at most 0.8 eV. The larger ones among them had had about 50 to 65 starts on PET-MAD, where later ones have 112."], "first_starts_that_became_something_else_on_PET-MAD": {"Mo(N(CH3)2)3* + NH3*": 33, "Mo(N(CH3)2)2(NH3)* + N(CH3)2*": 2, "Mo(N(CH3)2)2* + N(CH3)2* + NH3*": 1}, "formation_energy_eV": {"reaction": "Mo(solid) + 6 CH4(g) + 4 NH3(g) → Mo(N(CH3)2)3(NH3)* + 7.5 H2(g)", "rev-vdW-DF2": 2.68, "r²SCAN+rVV10": 2.96, "optB88-vdW": 2.33, "RPBE": 7.4, "range": "5.07 eV, 132% of their mean size (0.63 eV without RPBE)", "signs": "agree"}, "in_rev-vdW-DF2": {"bonded": "Mo to 4 Mo; N to 1 Mo (×3)", "bonds_to_the_slab_Å": {"Mo1–Mo(s)": [2.46, 2.81, 2.81, 3.3], "N6–Mo(s)": [2.18], "N15–Mo(s)": [2.19], "N24–Mo(s)": [2.19]}, "own_bonds_Å": {"Mo1–N6": 2.19, "C2–N6": 1.46, "N6–C7": 1.46, "Mo1–N15": 2.19, "C11–N15": 1.47, "N15–C16": 1.47, "Mo1–N24": 2.19, "C20–N24": 1.47, "N24–C25": 1.47, "Mo1–N29": 2.32}, "bader_charge_e": -0.52, "bader_charges_e": {"Mo1": 1.07, "C2": 0.29, "N6": -1.05, "C7": 0.29, "C11": 0.32, "N15": -1.09, "C16": 0.3, "C20": 0.32, "N24": -1.09, "C25": 0.3, "N29": -1.01}, "work_function_eV": {"clean": 4.16, "with_it": 2.83}, "d_band_centre_of_the_bonded_atoms_when_clean_eV": -0.31, "largest_move_of_a_slab_atom_Å": 0.24, "wavenumbers_cm-1": "69 76 86 104 105 111 142 143 167 174 180 183 191 206 211 227 258 259 268 273 285 287 298 319 326 336 358 366 448 458 462 494 496 521 553 563 891 895 903 990 999 999 1043 1056 1057 1087 1090 1093 1103 1112 1112 1158 1173 1174 1177 1348 1366 1368 1377 1387 1390 1396 1400 1403 1411 1414 1415 1420 1429 1431 1435 1446 1458 1596 1596 2768 2772 2814 2816 2830 2832 2834 2839 2878 2879 2901 2902 2919 2924 2950 2951 3067 3072 3339 3443 3444", "poses_and_their_eV_above_it_on_the_structures_mesh": [["Mo to 4 Mo; N to 1 Mo (×3)", 0.0], ["Mo to 4 Mo and 1 N; N to 1 Mo (×3)", 0.0], ["Mo to 4 Mo; N to 1 Mo (×3)", 0.18]], "structure_Å": "Mo1 0.00 0.00 1.73; C2 2.89 -1.16 2.52; H3 3.97 -1.11 2.23; H4 2.47 -2.10 2.15; H5 2.88 -1.19 3.63; N6 2.18 0.00 2.00; C7 2.89 1.17 2.52; H8 3.97 1.12 2.23; H9 2.47 2.11 2.15; H10 2.88 1.20 3.63; C11 0.24 3.18 2.66; H12 0.50 2.95 3.72; H13 -0.35 4.12 2.66; H14 1.17 3.39 2.11; N15 -0.53 2.10 2.04; C16 -1.83 2.08 2.73; H17 -2.45 1.22 2.39; H18 -2.42 2.99 2.51; H19 -1.70 2.02 3.83; C20 0.25 -3.18 2.66; H21 -0.34 -4.12 2.66; H22 1.18 -3.38 2.11; H23 0.51 -2.95 3.72; N24 -0.53 -2.10 2.04; C25 -1.83 -2.08 2.73; H26 -2.41 -3.00 2.51; H27 -2.45 -1.23 2.39; H28 -1.70 -2.02 3.83; N29 0.15 0.00 4.04; H30 -0.75 0.00 4.53; H31 0.67 0.82 4.36; H32 0.67 -0.83 4.36; Mo(s) 1.63 0.00 -0.11; Mo(s) -2.60 0.00 -0.31; Mo(s) -0.54 -2.02 -0.15; Mo(s) -0.54 2.02 -0.15"}, "run_times": ["a search for a fragment's poses with the learned potential PET-MAD (194 atoms): 1,858 s on 16 vCPUs (Intel Xeon).", "relaxations with a learned potential, and not DFT (194 atoms): 46 s on one shared H100.", "rev-vdW-DF2 relaxation of a slab, 5 runs (162 to 194 atoms): 446 to 2,595 s each on 16 vCPUs (AMD EPYC, Intel Xeon).", "rev-vdW-DF2 single point on a slab, with a search for lower electronic states, 4 runs (162 to 194 atoms): 73 to 807 s each on 16 vCPUs (AMD EPYC, Intel Xeon).", "r²SCAN+rVV10 single point on a slab, with a search for lower electronic states, 2 runs (162 to 194 atoms): 229 to 997 s each on 16 vCPUs (AMD EPYC, Intel Xeon).", "optB88-vdW single point on a slab, with a search for lower electronic states, 2 runs (162 to 194 atoms): 88 to 114 s each on 16 vCPUs (AMD EPYC, Intel Xeon).", "RPBE single point on a slab, with a search for lower electronic states, 2 runs (162 to 194 atoms): 68 to 147 s each on 16 vCPUs (AMD EPYC).", "rev-vdW-DF2 force constants of an adsorbate by finite differences in the DFT code, 6 runs (194 atoms): 1,286 to 2,487 s each on 16 vCPUs (AMD EPYC)."]}